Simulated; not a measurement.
{"formula": "CaMgPt2Al", "space_group": "I-4m2", "property": "electric field gradients and quadrupole couplings", "method": {"name": "r²SCAN", "program": "dft", "known_error": "These runs use's own PAW data, which differ from the ground state's."}, "notes": ["The gradients are for atoms at rest. Vzz is the tensor's principal value of largest size. A coupling is the size of eQVzz/h, for the isotope's tabulated quadrupole moment Q (Stone, IAEA, INDC(NDS)-0833, 2021).", "Spin–orbit coupling is left out, which can move the gradients at and beside Pt. In our tests it moved some heavy elements' by next to nothing, and Bi's in Bi₂Se₃ by over half.", "We haven't compared a gradient at Pt with measurement, so the known error doesn't cover it."], "caution": "Some of these results are doubtful; see the notes after them.", "values": {"sites": {"Ca": {"Vzz_1e21_V_per_m2": 2.86, "asymmetry": 0.0, "isotope": "43Ca", "quadrupole_coupling_size_MHz": 2.82, "highest_NQR_line_MHz": 0.604}, "Mg": {"Vzz_1e21_V_per_m2": 0.58, "asymmetry": 0.0, "isotope": "25Mg", "quadrupole_coupling_size_MHz": 2.8, "highest_NQR_line_MHz": 0.841}, "Pt": {"Vzz_1e21_V_per_m2": -23.2, "asymmetry": 0.49, "Vzz_axis": "along c (towards a neighbouring Pt)"}, "Al": {"Vzz_1e21_V_per_m2": 0.29, "asymmetry": 0.0, "isotope": "27Al", "quadrupole_coupling_size_MHz": 1.03, "highest_NQR_line_MHz": 0.309}}}, "structure": {"cell": {"a": 4.105, "c": 11.54}, "sites": [["Ca", "2a", 0, 0, 0], ["Mg", "2c", 0, 0.5, 0.25], ["Pt", "4e", 0, 0, 0.385], ["Al", "2d", 0, 0.5, 0.75]], "relaxed_in": "r²SCAN", "starting_structure": "a calculated one from the Alexandria database"}, "ground_state": {"method": "r²SCAN", "program": "dft", "energy_above_hull_meV_per_atom": 35, "magnetic_order": "none"}, "notes_on_the_results": {"notes": ["By Löwdin's projections in the DFT code, Pt's d orbitals hold 9.24 electrons, and dxy + dx²−y² − (dxz + dyz)/2 − dz² is +0.08, with z along the axis of Vzz. These counts move charge from anions to cations, so they compare only between sites with like neighbours, and to about 0.03 electron. A positive imbalance makes Vzz more positive, but uneven p orbitals, which aren't counted, often outweigh it.", "The gradient at Pt is what is left of large parts that cancel.", "At Ca, Mg and Al, a coarser mesh of k-points may change the gradient by up to a quarter, or by 0.04 × 10²¹ V/m² where it is small."]}, "run_times": {"this_property": ["r²SCAN single point with electric field gradients (5 atoms, 4,000 k-points): 37 s on 4 vCPUs (Intel Xeon).", "r²SCAN single point with electric field gradients on a coarser k-mesh as a check (5 atoms, 1,944 k-points): 14 s on 4 vCPUs (Intel Xeon).", "r²SCAN single point (5 atoms, 864 k-points): 10 s on 4 vCPUs (AMD EPYC).", "Together these used 4.1 vCPU-minutes."]}}